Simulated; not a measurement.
{"formula": "CsPdCl3", "space_group": "Ibam", "property": "electronic permittivity and Born charges", "method": {"name": "HSE06 perturbation theory, with the ions held, on the structure from r²SCAN+rVV10", "program": "dft", "known_error": "In our tests of HSE06 on 19 crystals without moments, the electronic permittivity was typically 2% from the measured one, and at worst 35% too low."}, "notes": ["The indices and the reflectance, at normal incidence, hold well below the gap and above the vibrations, and the polarisability is by Clausius and Mossotti's relation. A single permittivity is a mean over directions, and the single index and the reflectance follow from the mean electronic permittivity. The principal indices are listed lowest first, and the birefringence is their spread.", "Tensors have x along a and y in the plane of a and b, and a Born tensor is that of the atom at its site's listed position, with a row for each direction of the field. An element's sites are numbered in the structure's order.", "The structure's stability wasn't tested in HSE06.", "The remaining notes are on the crystal's structure and ground state.", "In our tests on compounds of Rh, Ir, Pd, Pt or Au with oxygen or a halogen, the gap in r²SCAN+rVV10 was typically 30 to 50% narrower than HSE06's, which may itself be too wide."], "caution": "Some of these results are doubtful; see the notes after them.", "values": {"electronic_permittivity": 3.19, "refractive_index": 1.79, "principal_refractive_indices": [1.558, 1.834, 1.943], "birefringence": 0.384, "reflectance_below_the_gap": 0.08, "electronic_polarisability_Å3_per_formula_unit": 15.0, "electronic_permittivity_tensor": [[3.77, 0, 0], [0, 3.37, 0], [0, 0, 2.43]], "born_charges_e": [{"site": "Cs", "mean": 1.42, "tensor": [[1.47, 0, 0.02], [0, 1.5, 0], [0, 0, 1.28]]}, {"site": "Pd", "mean": 1.15, "tensor": [[1.9, -0.23, 0], [-0.2, 1.37, 0], [0, 0, 0.18]]}, {"site": "Cl1", "mean": -0.78, "tensor": [[-1.11, 0.23, 0], [0.15, -0.95, 0], [0, 0, -0.27]]}, {"site": "Cl2", "mean": -0.93, "tensor": [[-1.52, 0.49, 0], [0.31, -0.67, 0], [0, 0, -0.6]]}, {"site": "Cl3", "mean": -0.86, "tensor": [[-0.74, 0.37, 0], [0.23, -1.24, 0], [0, 0, -0.6]]}]}, "structure": {"cell": {"a": 10.597, "b": 13.689, "c": 8.204}, "sites": [["Cs", "8g", 0, 0.1767, 0.25], ["Pd", "8j", 0.1462, 0.4487, 0], ["Cl", "8j", 0.062, 0.6064, 0], ["Cl", "8j", 0.1522, 0.0065, 0], ["Cl", "8j", 0.2215, 0.292, 0]], "relaxed_in": "r²SCAN+rVV10", "starting_structure": "a calculated one from the Materials Project"}, "ground_state": {"method": "r²SCAN+rVV10", "program": "dft", "energy_above_hull_meV_per_atom": 48, "magnetic_order": "none"}, "notes_on_the_results": {"notes": ["Those differ slightly, which adds to the error of any difference between the runs, and can by itself fail a check.", "The field's k-mesh was a little too coarse. So HSE06's response is corrected by two thirds of the change that r²SCAN shows from that mesh to a converged one, since HSE06's electronic permittivity changed by about that share in our tests. Uncorrected, the mean electronic permittivity is 3.17.", "The remaining notes are on the crystal's structure and ground state.", "The crystal lies 48 meV per atom above another structure of this formula, one from the Materials Project in space group Pm-3m."]}, "run_times": {"this_property": ["HSE06 single point (20 atoms, 16 k-points): 29 s on 16 vCPUs (Intel Xeon).", "HSE06 DFPT permittivity and Born charges with their ground state (20 atoms, 16 k-points): 23 min on 32 vCPUs (AMD EPYC).", "r²SCAN DFPT permittivity and Born charges with their ground state (20 atoms, 16 k-points): 3.8 min on 16 vCPUs (Intel Xeon).", "r²SCAN DFPT permittivity and Born charges with their ground state (20 atoms, 32 k-points, further k-points of its own for the field's response): 30 s on 16 vCPUs (AMD EPYC).", "Together these used 14 vCPU-hours."]}}